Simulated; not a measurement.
{"formula": "Ca2Ag3GaSn4", "space_group": "P-4m2", "property": "plasma frequency and Fermi velocity", "method": {"name": "r²SCAN", "program": "The DFT code and BoltzTraP2 26.3.1", "known_error": "In our tests on 28 metals, its plasma frequencies missed the measured ones by 13% in the median and were mostly too high, most of all in the magnets Fe and FeSn, at 1.7 and 2.6 times the measured."}, "notes": ["BoltzTraP2 interpolated the bands from 576 irreducible k-points. The sums over the Fermi surface are at 300 K, without spin–orbit coupling. The plasma frequency is Drude's, unscreened. All electrons are taken to have one mean free path λ, which isn't calculated. Correlations that make electrons heavier are left out.", "The remaining notes are on the crystal's structure and ground state.", "r²SCAN puts grey tin, the reference for Sn, about 0.1 eV per atom too far below white tin, the metal (against the real difference in Mehl et al., arXiv:2010.07168). So a metal's formation energy can be about 0.1 eV too high for each Sn atom, as our fit to measured intermetallics also finds, with a wide scatter. That changes its energy above the hull only where elemental Sn is a competing phase."], "structure": {"cell": {"a": 4.451, "c": 12.228}, "sites": [["Ca", "2g", 0, 0.5, 0.2494], ["Ag", "1a", 0, 0, 0], ["Ag", "2g", 0, 0.5, 0.6456], ["Ga", "1b", 0.5, 0.5, 0], ["Sn", "1c", 0.5, 0.5, 0.5], ["Sn", "1d", 0, 0, 0.5], ["Sn", "2g", 0, 0.5, 0.863]], "relaxed_in": "r²SCAN", "starting_structure": "a calculated one from the Alexandria database"}, "values": {"plasma_frequency_eV": 4.55, "rms_fermi_velocity_1e5_m_per_s": 9.17, "resistivity_times_mean_free_path_1e-16_ohm_m2": 22.8, "lowest_plasma_frequency_eV": 1.52, "highest_plasma_frequency_eV": 5.47, "resistivity_times_mean_free_path_along_best_axis_1e-16_ohm_m2": 16.0, "resistivity_times_mean_free_path_along_worst_axis_1e-16_ohm_m2": 160}, "ground_state": {"method": "r²SCAN", "program": "dft", "energy_above_hull_meV_per_atom": 48, "magnetic_order": "none"}, "notes_on_the_results": {"notes": ["The plasma frequency is 5.47 eV in the ab plane and 1.52 along c, with a root mean square of 4.55. On their own k-mesh, these sums have 0.23 states per eV and atom at the Fermi level.", "The resistivity times λ is 16.0 × 10⁻¹⁶ Ω m² in the ab plane and 160 along c, with a harmonic mean of 22.8."]}, "run_times": {"this_property": ["r²SCAN single point with band energies (10 atoms, 196 k-points, bands at 45 k-points): 31 s on 4 vCPUs (AMD EPYC).", "r²SCAN single point with band energies, 6 runs (10 atoms, 196 k-points): from 15 s (bands at 98 k-points) to 48 s (bands at 320 k-points) on 16 vCPUs (AMD EPYC), summing to 3.1 min.", "BoltzTraP2, band interpolation and Boltzmann transport, 4 runs (10 atoms, 4 bands): from 4 s (45 irreducible k-points) to 8 s (576 irreducible k-points) on 4 vCPUs (AMD EPYC), summing to 24 s.", "Together these used 53 vCPU-minutes."]}}